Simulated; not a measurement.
{"formula": "CaSi2O5", "space_group": "C2/c", "property": "the elastic constants, and the bulk, shear and Young's moduli", "method": {"name": "small strains, starting from the crystal as relaxed in r²SCAN", "program": "VASP 6.6.1", "run_in": "r²SCAN", "as_run": ["VASP strained the relaxed crystal, in r²SCAN."], "by_quantity": ["bulk modulus: r²SCAN, Hill's mean"], "in_general": "The cell is strained slightly along each independent direction, its atoms are relaxed, and the elastic constants are read from the stresses, in the ground state's own method and magnetic order. The moduli are Hill's means for a dense polycrystal at 0 K. They say how a perfect crystal gives at first, and nothing of when it yields or breaks. Our DFT code, VASP or ABINIT gives the forces and stresses, and our own scripts fit the constants to them. Outside our DFT code they also relax the atoms, and they correct VASP's stress for its cutoff."}, "notes": ["VASP strained the relaxed crystal, in r²SCAN."], "caution": "Some of these results are doubtful; see the notes after them.", "values": {"bulk_modulus_in_GPa": 181, "shear_modulus_in_GPa": 76, "Young's_modulus_in_GPa": 201}, "structure": {"cell": {"a": 6.354, "b": 8.391, "c": 6.56, "beta": 113.35}, "sites": [["Ca", "4e", 0, 0.3286, 0.25], ["Si", "4a", 0, 0, 0], ["Si", "4e", 0, 0.6858, 0.25], ["O", "4e", 0, 0.0596, 0.25], ["O", "8f", 0.096, 0.2003, 0.6038], ["O", "8f", 0.1975, 0.4333, 0.9132]], "relaxed_in": "r²SCAN", "starting_structure": "a guess that was made from an entry of the Crystallography Open Database, and that a learned potential may have relaxed"}, "notes_on_the_results": {"notes": ["Elastic constants in GPa (atoms relaxed under strains of about 1%, x along a and y in the plane of a and b): C₁₁ = 276, C₁₂ = 91.4, C₁₃ = 95.5, C₂₂ = 417, C₂₃ = 119, C₃₃ = 380, C₄₄ = 28.3, C₅₅ = 114, C₆₆ = 97.5, C₁₅ = 50.5, C₂₅ = 9.6, C₃₅ = −8.3, C₄₆ = 29.5.", "A polycrystal, by Hill's mean: bulk modulus 181 GPa, shear modulus 76.4 GPa, Young's modulus 201 GPa, Poisson's ratio 0.31. The crystal is so anisotropic that the mean is only a rough guide, since Reuss's and Voigt's bounds put the shear modulus between 53.6 and 99.1 GPa."]}, "run_times": {"this_calculation": ["The learned potential PET-OMat, finite-difference Hessian to precondition DFT's relaxation, 9 runs (16 atoms): 10 to 14 s each on 4 vCPUs, summing to 1.8 min.", "VASP, r²SCAN relaxation in a fixed cell for the elastic constants, 9 runs (16 atoms, 120 k-points): from 2.5 min (2 steps) to 8.2 min (4 steps) on 16 vCPUs (AMD EPYC), summing to 40 min.", "Together these used 11 vCPU-hours."]}}